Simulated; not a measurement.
{"formula": "Cs5Au4Br", "space_group": "Immm", "property": "band gap", "method": {"name": "HSE06, without phonons or spin–orbit coupling, but for the values that name the coupling", "program": "dft", "known_error": "In our tests on 150 semiconductors to which it gave 1 to 4 eV, HSE06 missed the measured gap by 0.3 eV on average, and was up to about 1 eV too narrow in ionic ones."}, "notes": ["HSE06's band edges were sought on its k-mesh, at points where the ground state's bands lie at or near their edges, and where its own levels pointed to a narrower gap. So a place that symmetry doesn't fix is usually taken from those bands, and is only rough.", "The change that spin–orbit coupling makes to the gap is from HSE06 made self-consistent with it.", "Coordinates of k are in the reciprocal axes of the conventional cell."], "structure": {"cell": {"a": 5.145, "b": 7.282, "c": 25.798}, "sites": [["Cs", "2a", 0, 0, 0], ["Cs", "4i", 0, 0, 0.2001], ["Cs", "4i", 0, 0, 0.4001], ["Au", "4j", 0.5, 0, 0.1003], ["Au", "4j", 0.5, 0, 0.2996], ["Br", "2d", 0.5, 0, 0.5]], "relaxed_in": "r²SCAN", "starting_structure": "a calculated one from the Alexandria database"}, "values": {"band_gap_eV": 2.81, "gap_type": "indirect, but nearly direct", "valence_top_at": "zone-boundary point k = (0.5, 0.5, 0.5)", "conduction_bottom_at": "near k = (0, 0.5, 0)", "least_direct_gap_eV": 2.83, "least_direct_gap_at": "zone-boundary point k = (0.5, 0.5, 0)", "band_gap_with_spin_orbit_eV": 2.77, "least_direct_gap_with_spin_orbit_eV": 2.79}, "ground_state": {"method": "r²SCAN", "program": "dft", "energy_above_hull_meV_per_atom": 53, "band_gap_eV": 2.65, "band_gap_with_spin_orbit_eV": 2.6, "magnetic_order": "none"}, "run_times": {"this_property": ["HSE06 single point with band energies, 2 runs (10 atoms): 14 s (25 k-points, bands at 7 k-points) and 27 s (15 k-points, bands at 3 k-points) on 16 vCPUs.", "HSE06+SOC single point with band energies (10 atoms, 15 k-points, bands at 3 k-points): 76 s on 32 vCPUs (Intel Xeon).", "Together these used 51 vCPU-minutes."]}}